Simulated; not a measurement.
{"formula": "Zr4Ru3Pd", "space_group": "Pmmm", "property": "plasma frequency and Fermi velocity", "method": {"name": "r²SCAN", "program": "The DFT code and BoltzTraP2 26.3.1", "known_error": "In our tests on 28 metals, its plasma frequencies missed the measured ones by 13% in the median and were mostly too high, most of all in the magnets Fe and FeSn, at 1.7 and 2.6 times the measured."}, "notes": ["BoltzTraP2 interpolated the bands from 1650 irreducible k-points. The sums over the Fermi surface are at 300 K, without spin–orbit coupling. The plasma frequency is Drude's, unscreened. All electrons are taken to have one mean free path λ, which isn't calculated. Correlations that make electrons heavier are left out."], "structure": {"cell": {"a": 3.255, "b": 4.665, "c": 9.281}, "sites": [["Zr", "1a", 0, 0, 0], ["Zr", "1c", 0, 0, 0.5], ["Zr", "2r", 0, 0.5, 0.2442], ["Ru", "1f", 0.5, 0.5, 0], ["Ru", "2s", 0.5, 0, 0.2486], ["Pd", "1h", 0.5, 0.5, 0.5]], "relaxed_in": "r²SCAN", "starting_structure": "a calculated one from the Alexandria database"}, "values": {"plasma_frequency_eV": 4.64, "rms_fermi_velocity_1e5_m_per_s": 4.82, "resistivity_times_mean_free_path_1e-16_ohm_m2": 11.8, "lowest_plasma_frequency_eV": 4.06, "highest_plasma_frequency_eV": 5.12, "resistivity_times_mean_free_path_along_best_axis_1e-16_ohm_m2": 9.82, "resistivity_times_mean_free_path_along_worst_axis_1e-16_ohm_m2": 14.7}, "ground_state": {"method": "r²SCAN", "program": "dft", "energy_above_hull_meV_per_atom": 49, "magnetic_order": "none"}, "notes_on_the_results": {"notes": ["The plasma frequency is 5.12 eV along b, 4.69 along a and 4.06 along c, with a root mean square of 4.64. On their own k-mesh, these sums have 0.63 states per eV and atom at the Fermi level.", "The resistivity times λ is 9.82 × 10⁻¹⁶ Ω m² along b, 11.9 along a and 14.7 along c, with a harmonic mean of 11.8."]}, "run_times": {"this_property": ["r²SCAN single point with band energies (8 atoms, 288 k-points, bands at 107 k-points): 21 s on 4 vCPUs (Intel Xeon).", "r²SCAN single point with band energies, 7 runs (8 atoms, 288 k-points): from 9 s (bands at 249 k-points) to 16 s (bands at 825 k-points) on 16 vCPUs (AMD EPYC), summing to 88 s.", "BoltzTraP2, band interpolation and Boltzmann transport, 4 runs (8 atoms): from 5 s (8 bands, 249 irreducible k-points) to 18 s (9 bands, 1,650 irreducible k-points) on 4 vCPUs, summing to 36 s.", "Together these used 27 vCPU-minutes."]}}